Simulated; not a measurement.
{"formula": "MgCdTi2O6", "space_group": "R3", "property": "Bader charges", "method": {"name": "r²SCAN, with Bader's analysis of the density", "program": "our DFT code", "known_error": "In our tests on over 100 crystals, our DFT code's and VASP's mean charges of an element differed by 0.01 e in the median, and by about 0.3 e at most, in perchlorates, where our DFT code's match a calculation with all the electrons."}, "notes": ["A Bader charge is not an oxidation state: in a salt it's usually smaller, and in an alloy it also counts how the atoms share the space.", "Our own script averages the atoms' charges, and gives any maximum of the density on a bond between two like atoms of a non-metal or metalloid to those atoms.", "The remaining notes are on the crystal's structure and ground state.", "In a wide-gap oxide of Ti, V, Nb, Ta, Mo or W, the gap in r²SCAN is typically 0 to 15% below the measured edge of absorption, by our tests."], "values": {"mean_charges_e": {"Mg": 1.77, "Cd": 1.35, "Ti": 2.32, "O": -1.29}, "mean_basin_volumes_Å3": {"Mg": 4.8, "Cd": 13.7, "Ti": 7.0, "O": 12.9}}, "structure": {"cell": {"a": 5.163, "c": 14.255}, "sites": [["Mg", "3a", 0, 0, 0], ["Cd", "3a", 0, 0, 0.2787], ["Ti", "3a", 0, 0, 0.4959], ["Ti", "3a", 0, 0, 0.7899], ["O", "9b", 0.0108, 0.3579, 0.0694], ["O", "9b", 0.0724, 0.7228, 0.5575]], "relaxed_in": "r²SCAN", "starting_structure": "a calculated one, made by putting other elements into a structure from the Materials Project or the Crystallography Open Database and relaxing it with the learned potential PET-OMat"}, "ground_state": {"method": "r²SCAN", "program": "our DFT code", "energy_above_hull_meV_per_atom": 10, "magnetic_order": "none"}, "run_times": {"this_property": ["Our DFT code, r²SCAN single point with Bader charges (10 atoms, 7×7×7 k-mesh): 29 s on 4 vCPUs (Intel Xeon)."]}}